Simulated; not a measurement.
{"material": "amorphous ZnSnO₃", "defect": "Li in place of Zn", "method": "These results are calculated by density functional theory, in the hybrid HSE06 unless a key names another functional. The film is modelled by 6 periodic cells, with no surface, which were chosen from 8 for a low energy and a wide gap. First the learned potential PET-MAD-S 1.6 quenched them from the melt at about 60 K/ps, with springs to keep hot anions from pairing. r²SCAN then aged each by keeping whichever of over 100 local disturbances lowered it, and r²SCAN+rVV10 relaxed it to zero stress. Plain r²SCAN then relaxed its atoms once more. Each site is a random Zn atom of a cell. The film only relaxes about the defect, and isn't melted or annealed with it, so an impurity that was there during growth may be bonded otherwise. Our plane-wave PAW DFT code relaxed each charge at fixed volume and spin, first in r²SCAN (500 eV) from distorted starts and from the neighbouring charges' structures, and then in HSE06 (450 eV) from the best of those, at the k-point (¼, ¼, ¼), with Γ too for the band edges. Spin–orbit coupling and zero-point motion are left out. Charged cells have Kumagai and Oba's correction, and vertical levels that of Gake et al., both in our own code, with the film's dielectric constants from perturbation theory in r²SCAN, at Γ in one to three of its cells.", "known_error": "In our tests, mostly on vacancies, H and main-group guests in oxides and nitrides, a site's thermodynamic level in HSE06 moved by 0.05 eV in VASP at the same structures (root mean square), by 0.2 in a cell four times as large, and by 0.2 with 60% more starts, which moved a mean of six sites by 0.1. Most hardly moved, and a few by 1 eV or more. Those starts moved HSE06's vertical levels by 0.4 eV, and formation energies in both HSE06 and r²SCAN by 0.2, apart from two sites in Si₃N₄. Where we compared them, HSE06's gaps of such cells lay from about 1.5 eV under measured ones (SiO₂ and AlN) to about 1 over (Nb₂O₅), so whether a level near an edge is in a real film's gap isn't settled.", "check_against_measurements": "In HSE06, eleven vertical levels in amorphous oxides were 0.9 eV from measured absorption, photoemission and detrapping energies (root mean square), which misses our bar of 0.6, though an absorption also has the attraction that these leave out. The error in a change was 1.2 eV, against 2.1 for predicting none. HSE06's thermodynamic levels in two silicate glasses failed against redox potentials in melts: under 80% of pairs were in order, and changes were worse than predicting none. A melt compensates each charge and these cells don't, and the errors follow the defect's charge, by about 1 eV for each unit.", "definitions": "A level is the Fermi level at which two relaxed charges are equal in energy, whatever barrier lies between them. A vertical level keeps the atoms of its first charge, and has no attraction between electron and hole. Each method's edges are its own highest filled and lowest empty levels of the same cell with nothing added. They can be tail states, and they and the film's own traps can lie on the miscoordinated atoms that a fast quench leaves. U is the level at which a charge gains an electron less that at which it loses one. It is given only at sites where every carrier is on or beside the defect, and the spin on the Li changes in both steps with no bond between anions made or broken, so its mean needn't be the difference of the mean levels. A carrier counts as spread if under about half of it lies in a sphere of 15 atoms' volume. So small a cell can't hold a shallow, hydrogen-like state. A state with no unpaired electron is spin-restricted. Each method has its own state of each charge, which is the lowest that it found, except that one with a spread carrier has to be 0.7 eV lower to count, and one with a carrier trapped elsewhere 0.5 eV. Charges that weren't tried can be lower, as the film itself can trap further carriers. A bond is any contact within 0.45 Å of the covalent radii's sum that no third atom bridges at over 80°. Formation energies have the Fermi level at the method's own valence edge, and exchange atoms with bcc Li and hcp Zn. They leave out what the glass itself gained, where undoing the defect shows a gain. If the Li held all the change, its formal valence would be the charge plus 2. An atom's spin or share is that in its Voronoi cell.", "charges_tried": ["0", "−1"], "site": "5 of 6", "place_angstrom": [6.38, 3.17, 10.1], "bonds_of_the_Zn_that_was_there_in_r2scan": "O at 1.94, O at 1.98, O at 2.01, O at 2.04, O at 2.31 Å", "the_host_cells_atoms_by_number_of_bonds_in_r2scan": {"O": {"3": 44, "4": 19}, "Sn": {"5": 6, "6": 15}, "Zn": {"3": 1, "4": 15, "5": 5}}, "structure_before_relaxing_made_from_the_r2scan_host": {"lattice_angstrom": [[10.829, -0.054, -0.116], [-0.051, 10.991, 0.168], [-0.115, 0.17, 10.831]], "positions_angstrom": {"O1": [5.59, 1.34, 6.99], "O2": [10.02, 7.13, 3.83], "O3": [5.53, 1.42, 10.45], "O4": [0.97, 8.15, 5.74], "O5": [3.1, 6.61, 8.19], "O6": [7.96, 2.64, 5.92], "O7": [8.58, 5.85, 9.74], "O8": [3.0, 1.12, 8.79], "O9": [9.78, 3.94, 2.46], "O10": [4.75, 8.95, 3.37], "O11": [2.29, 5.01, 5.63], "O12": [2.45, 0.02, 1.31], "O13": [3.14, 5.42, 10.56], "O14": [0.18, 4.65, 10.52], "O15": [4.3, 9.68, 7.27], "O16": [6.32, 9.38, 0.71], "O17": [3.99, 10.98, 5.03], "O18": [1.65, 11.0, 6.86], "O19": [8.86, 8.48, 10.56], "O20": [10.04, 9.82, 4.89], "O21": [0.06, 1.63, 1.02], "O22": [8.53, 11.06, 10.57], "O23": [6.7, 10.26, 5.08], "O24": [7.37, 0.75, 2.51], "O25": [5.36, 3.75, 1.13], "O26": [0.18, 2.15, 6.53], "O27": [10.34, 6.23, 1.42], "O28": [4.1, 4.98, 3.24], "O29": [10.47, 1.85, 9.08], "O30": [9.43, 8.11, 7.89], "O31": [7.02, 9.9, 8.58], "O32": [8.67, 6.55, 5.96], "O33": [-0.08, 9.27, 1.86], "O34": [9.08, 0.14, 7.23], "O35": [9.76, 4.13, 7.56], "O36": [1.73, 3.93, 8.41], "O37": [1.72, 7.09, 3.13], "O38": [7.68, 6.02, 1.39], "O39": [1.74, 1.89, 4.02], "O40": [0.34, 10.25, 9.75], "O41": [8.08, 3.14, 0.38], "O42": [8.03, 9.15, 2.89], "O43": [6.97, 3.7, 3.3], "O44": [9.81, 1.39, 3.95], "O45": [5.64, 7.29, 9.68], "O46": [4.26, 2.4, 3.42], "O47": [1.15, 7.55, 10.08], "O48": [1.65, 4.16, 2.46], "O49": [5.39, 4.43, 5.74], "O50": [2.81, 2.67, 11.07], "O51": [6.69, 6.54, 3.9], "O52": [7.55, 2.42, 8.59], "O53": [7.12, 5.17, 7.52], "O54": [5.1, 3.88, 8.73], "O55": [4.78, 6.73, 1.62], "O56": [3.26, 2.58, 6.41], "O57": [4.83, 0.5, 1.97], "O58": [1.57, 10.34, 3.98], "O59": [0.53, 6.11, 7.54], "O60": [10.59, 4.4, 4.78], "O61": [3.67, 9.74, 10.33], "O62": [3.77, 7.46, 5.21], "O63": [6.07, 7.85, 6.53], "Sn64": [9.12, 9.78, 8.98], "Sn65": [6.37, 3.23, 7.13], "Sn66": [3.69, 0.75, 10.75], "Sn67": [3.3, 4.15, 1.37], "Sn68": [0.3, 5.53, 3.24], "Sn69": [3.69, 3.75, 4.83], "Sn70": [9.11, 6.01, 7.84], "Sn71": [0.68, 4.13, 6.64], "Sn72": [3.1, 0.59, 3.19], "Sn73": [9.31, 4.73, 0.6], "Sn74": [6.05, 5.35, 2.4], "Sn75": [2.3, 6.93, 6.41], "Sn76": [0.51, 0.6, 5.14], "Sn77": [6.04, 2.21, 2.37], "Sn78": [6.69, 6.14, 5.83], "Sn79": [0.55, 8.67, 3.74], "Sn80": [3.68, 0.59, 6.79], "Sn81": [4.95, 9.14, 5.39], "Sn82": [1.51, 5.75, 9.39], "Sn83": [6.21, 10.0, 2.59], "Sn84": [9.23, 2.17, 7.5], "Zn85": [6.58, 10.94, 10.15], "Zn86": [8.8, 9.61, 1.2], "Zn87": [7.02, 11.01, 6.89], "Zn88": [3.4, 3.05, 8.45], "Zn89": [4.63, 5.74, 9.18], "Zn90": [8.48, 10.83, 4.2], "Zn91": [3.67, 7.14, 3.21], "Zn92": [0.3, 2.49, 2.72], "Zn93": [9.81, 8.19, 5.99], "Zn94": [5.59, 8.6, 8.3], "Zn95": [10.76, 7.73, 0.39], "Zn96": [8.34, 7.21, 2.96], "Zn97": [9.13, 1.87, 10.69], "Zn98": [0.98, 0.76, 8.34], "Zn99": [8.88, 3.23, 4.21], "Zn100": [0.57, 10.82, 0.89], "Zn101": [7.39, 7.23, 10.49], "Zn102": [1.99, 9.17, 9.72], "Zn103": [4.83, 8.13, 0.33], "Zn104": [0.9, 2.86, 10.41], "Li105": [6.38, 3.17, 10.1]}}, "gap_in_hse06_ev": 2.44, "gap_in_r2scan_ev": 1.25, "levels": [{"charges": "0/−1", "above_valence_edge_in_hse06_ev": 0.81, "below_conduction_edge_in_hse06_ev": 1.63, "above_valence_edge_in_r2scan_ev": 0.16, "notes_on_hse06": ["Here a carrier lies mainly on the film's atoms beyond the defect's first neighbours at charge 0, in a trap that the film has anyway or that the defect made."]}], "states_in_hse06": [{"charge": "0", "unpaired_electrons": 1, "carriers": "some trapped elsewhere in the film", "lowest_of_the_charges_tried_at_fermi_levels": "below 0.81 eV", "formation_energy_in_r2scan_ev": -0.05, "bonds_of_the_added_Li": "O at 1.91, O at 1.95, O at 1.95, O at 1.99 Å", "atoms_with_most_spin": [{"atom": "O27", "spin": 0.49, "from_the_added_atom_angstrom": 5.5, "bonds": "Zn at 1.92, Sn at 2.04, Sn at 2.12 Å"}, {"atom": "O14", "spin": 0.44, "from_the_added_atom_angstrom": 4.8, "bonds": "Zn at 2.00, Sn at 2.14, Sn at 2.20 Å"}], "other_minima": [{"uncorrected_energy_over_this_in_hse06_ev": 0.34, "unpaired_electrons": 1}, {"uncorrected_energy_over_this_in_hse06_ev": 0.52, "unpaired_electrons": 1, "carriers": "on or beside the defect"}], "unpaired_electrons_tried_in_either_method": [1], "starts": {"HSE06": 3, "r²SCAN": 9}, "largest_force_ev_per_angstrom": 0.047, "relaxed_positions_of_atoms_that_moved_over_0.15_angstrom": {"O2": [10.02, 7.05, 3.5], "O3": [5.6, 1.53, 10.59], "O4": [0.88, 7.98, 5.67], "O24": [7.48, 0.68, 2.32], "O25": [5.32, 3.87, 1.03], "O27": [10.59, 5.99, 1.17], "O39": [1.58, 1.78, 4.01], "O41": [7.95, 3.01, 0.42], "O43": [6.89, 3.54, 3.11], "O46": [3.86, 2.6, 3.17], "O55": [4.9, 6.82, 1.66], "Sn67": [3.32, 3.98, 1.5], "Sn73": [9.13, 4.65, 0.65], "Sn77": [6.39, 2.21, 1.68], "Zn89": [4.62, 5.68, 9.33], "Zn96": [8.22, 7.24, 3.05], "Zn99": [8.68, 3.11, 4.13], "Li105": [6.41, 3.15, 9.87]}}, {"charge": "−1", "unpaired_electrons": 0, "lowest_of_the_charges_tried_at_fermi_levels": "above 0.81 eV", "formation_energy_in_r2scan_ev": 0.1, "correction_included_in_hse06_ev": 0.21, "bonds_of_the_added_Li": "O at 1.89, O at 1.96, O at 1.98, O at 1.98 Å", "unpaired_electrons_tried_in_either_method": [0], "starts": {"HSE06": 1, "r²SCAN": 7}, "largest_force_ev_per_angstrom": 0.037, "relaxed_positions_of_atoms_that_moved_over_0.15_angstrom": {"O3": [5.62, 1.54, 10.58], "O13": [3.07, 5.33, 10.67], "O24": [7.5, 0.67, 2.29], "O25": [5.32, 3.87, 1.04], "O39": [1.59, 1.81, 4.0], "O43": [6.89, 3.53, 3.12], "O46": [3.85, 2.62, 3.16], "O51": [6.77, 6.39, 3.9], "O57": [4.88, 0.63, 2.03], "Sn67": [3.3, 3.98, 1.5], "Sn77": [6.44, 2.23, 1.66], "Zn89": [4.59, 5.68, 9.33], "Zn99": [8.69, 3.1, 4.12], "Li105": [6.45, 3.19, 9.87]}}]}